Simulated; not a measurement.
{"formula": "MoTe2", "space_group": "P-6m2", "property": "Seebeck coefficient against doping and temperature", "of": {"carriers": "electrons"}, "method": {"name": "Boltzmann equation at a constant relaxation time, on r²SCAN's bands with spin–orbit coupling and without rVV10", "program": "The DFT code and BoltzTraP2 26.3.1", "known_error": "In our tests on 18 doped crystals with gaps under 1 eV in r²SCAN, it missed 76 measured coefficients by 24 μV/K in the median, and nine in ten by under 100. Our checks add no k-points between the lines that a note describes, so a value can occasionally be off by several times what they show, above all where many bands cross near an edge, as in a supercell."}, "notes": ["Each mass is that of one parabolic band with as many electrons and the same conductivity or Seebeck coefficient. Those are of the electrons alone, and count the undoped crystal's own among them.", "The values without an axis are for grains of all orientations side by side.", "While one sign of carrier conducts, the coefficient depends on how the relaxation time changes with energy, and not on its length. The second set of values has scattering in proportion to the density of states, which in doped crystals missed measurements by more, nearly always falling short, and sometimes had the wrong sign.", "Doping only moves the Fermi level in the static crystal's bands, which is crude at 10²¹ per cm³. Phonon drag and polarons are left out, and whether the crystal can be so doped or so heated isn't calculated.", "The remaining notes are on the crystal's structure and ground state.", "Without spin–orbit coupling, a narrow gap in r²SCAN+rVV10 of a compound of Sb, Te, Hg or Tl can be too wide as well as too narrow."], "caution": "Some of these results are doubtful; see the notes after them.", "structure": {"cell": {"a": 3.547, "c": 28.715}, "sites": [["Mo", "1a", 0, 0, 0], ["Mo", "1d", "1/3", "2/3", 0.5], ["Mo", "2g", 0, 0, 0.2523], ["Te", "2g", 0, 0, 0.4376], ["Te", "2h", "1/3", "2/3", 0.0624], ["Te", "2i", "2/3", "1/3", 0.1899], ["Te", "2i", "2/3", "1/3", 0.3147]], "relaxed_in": "r²SCAN+rVV10", "starting_structure": "a calculated one from the Open Quantum Materials Database"}, "values": {"net_doping_per_cm3": [1e+18, 1e+19, 1e+20, 1e+21], "seebeck_coefficient_microvolt_per_K": {"300 K": [-637, -439, -246, -87], "600 K": [-724, -527, -331, -147], "900 K": [-320, -551, -377, -186]}, "seebeck_coefficient_with_scattering_by_density_of_states_microvolt_per_K": {"300 K": [-580, -382, -192, -46], "600 K": [-665, -470, -274, -95], "900 K": [-122, -482, -323, -135]}, "seebeck_coefficient_by_axis_microvolt_per_K": {"a": {"300 K": [-639, -441, -248, -85], "600 K": [-721, -525, -328, -141], "900 K": [-245, -540, -373, -181]}, "c": {"300 K": [-631, -433, -240, null], "600 K": [null, null, null, null], "900 K": [-629, -583, -392, -202]}}, "conductivity_over_relaxation_time_1e18_per_ohm_m_s": {"300 K": [0.036, 0.36, 3.5, 29], "600 K": [0.029, 0.29, 2.8, 25], "900 K": [0.067, 0.24, 2.3, 20]}, "conductivity_over_relaxation_time_by_axis_1e18_per_ohm_m_s": {"a": {"300 K": [0.041, 0.41, 4.0, 34], "600 K": [0.033, 0.33, 3.3, 28], "900 K": [0.081, 0.27, 2.6, 23]}, "c": {"300 K": [0.025, 0.25, 2.5, null], "600 K": [null, null, null, null], "900 K": [0.039, 0.18, 1.7, 16]}}, "undoped_seebeck_coefficient_microvolt_per_K": {"600 K": -254, "900 K": -143}, "undoped_seebeck_coefficient_with_scattering_by_density_of_states_microvolt_per_K": {"600 K": null, "900 K": 57}, "undoped_seebeck_coefficient_by_axis_microvolt_per_K": {"a": {"600 K": -145, "900 K": -55}, "c": {"600 K": null, "900 K": null}}, "undoped_conductivity_over_relaxation_time_1e18_per_ohm_m_s": {"600 K": 0.0017, "900 K": 0.06}, "undoped_conductivity_over_relaxation_time_by_axis_1e18_per_ohm_m_s": {"a": {"600 K": 0.0021, "900 K": 0.076}, "c": {"600 K": null, "900 K": null}}, "undoped_carriers_of_each_sign_per_cm3": {"600 K": 3.6e+16, "900 K": 1.5e+18}, "fermi_level_above_the_conduction_band_bottom_eV": {"300 K": [-0.13, -0.07, 0.0, 0.1], "600 K": [-0.31, -0.19, -0.07, 0.07], "900 K": [-0.47, -0.35, -0.17, 0.03]}, "conductivity_mass_in_electron_masses": {"300 K": [0.78, 0.79, 0.8, 0.96], "600 K": [0.98, 0.98, 0.99, 1.1], "900 K": [1.2, 1.2, 1.2, 1.4]}, "seebeck_mass_in_electron_masses": {"300 K": [3.0, 3.0, 3.1, 3.1], "600 K": [3.0, 3.0, 3.0, 3.0], "900 K": [2.9, 2.9, 2.9, 2.8]}, "highest_power_factor_over_relaxation_time_1e10_W_per_m_K2_s": {"300 K": 27, "600 K": 54, "900 K": 71}, "doping_at_that_power_factor_per_cm3": {"300 K": 4e+20, "600 K": 7e+20, "900 K": 1e+21}, "seebeck_coefficient_at_that_power_factor_microvolt_per_K": {"300 K": -151, "600 K": -169, "900 K": -186}, "gap_of_these_bands_eV": 0.94}, "ground_state": {"method": "r²SCAN+rVV10", "program": "dft", "energy_above_hull_meV_per_atom": 8, "magnetic_order": "none"}, "notes_on_the_results": {"notes": ["The undoped crystal's own electrons and holes change the coefficient by 10 μV/K or more up to 10¹⁹ per cm³ at 900 K, and the second set's often at heavier doping and lower temperature too. Those values hang on the gap, and on giving electrons and holes the same relaxation time. r²SCAN usually makes a gap too narrow. HSE06 gives these bands a gap of 1.17 eV.", "The bands have a gap of 0.94 eV, against a gap of 0.96 eV without spin–orbit coupling.", "The sums count the calculated bands' states within 1.2 eV of the band edges, with BoltzTraP2's limit on the Fermi function's argument (fd._FD_XMAX) set to 60. For the second set, our script finds the mean squared velocity at each energy in bins of 0.005 meV, on up to eight randomly shifted k-meshes.", "BoltzTraP2 interpolated the bands from 360 k-points that symmetry leaves distinct, and misses further points near the edges by about 1 meV. The crystal's lattice planes lie up to 28.7 Å apart, so each k-point near a band edge was put on a line of 16 across the zone, at right angles to those planes. As a check, the sums were repeated with lines of half as many, and with a Fourier series that is smoother from one line to the next, each time with other random shifts. That changes the given tables of Seebeck coefficients and conductivities by 5% or less, with a coefficient's size taken as at least 86 μV/K and at most 500. Any that it changes by over 5%, or doesn't give, is null, as is an axis's coefficient wherever its conductivity is. So is any mass or power factor that rests on one, or itself changes by over 10%, or whose best doping isn't settled.", "The undoped values hang on the gap, and the coefficient above all on the assumption that electrons and holes have the same relaxation time. At 900 K the two sets disagree even in its sign, so the bands alone don't settle it. At 600 K they hold only for a perfect crystal, since a real one's defects can outnumber so few carriers. At 300 K so few carriers cross the gap that they aren't given.", "The highest power factor is sought among the dopings of 10¹⁷ to 10²¹ per cm³ that give the coefficient the carriers' own sign, and leave the Fermi level within 0.5 eV of the gap. At 900 K it is still rising at one of those limits.", "The remaining notes are on the crystal's structure and ground state.", "The crystal lies 8 meV per atom above another structure of this formula, a measured one (COD 9009147) in space group P6_3/mmc."]}, "run_times": {"this_property": ["r²SCAN single point, 2 runs (12 atoms): 7 s (49 k-points) and 28 s (242 k-points) on 4 vCPUs (AMD EPYC).", "r²SCAN single point with band energies, 3 runs (12 atoms, 49 k-points): from 10 s (bands at 14 k-points) to 16 s (bands at 39 k-points) on 4 vCPUs (AMD EPYC), summing to 38 s.", "r²SCAN+SOC single point with band energies, 3 runs (12 atoms, 49 k-points): from 18 s (bands at 18 k-points) to 46 s (bands at 81 k-points) on 16 vCPUs (AMD EPYC), summing to 89 s.", "r²SCAN+SOC single point with band energies, 2 runs (12 atoms, 49 k-points): 2.4 min (bands at 134 k-points) and 2.8 min (bands at 133 k-points) on 16 vCPUs (Intel Xeon).", "BoltzTraP2, band interpolation and Boltzmann transport, 3 runs (12 atoms, 38 bands): from 56 s (200 irreducible k-points) to 3.0 min (360 irreducible k-points) on 4 vCPUs (AMD EPYC), summing to 6.4 min.", "Together these used 2.3 vCPU-hours."]}}